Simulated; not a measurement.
{"film": "amorphous In–Ga–Zn oxide (In:Ga:Zn = 3:1:2)", "defect": "one added H", "series": "Added H atoms in amorphous In–Ga–Zn oxide (In:Ga:Zn = 3:1:2), from site to site", "method": "Plane-wave PAW DFT in our DFT code, at the one k-point (¼, ¼, ¼) and at the film's own fixed lattice. r²SCAN found the structures, with the middle of a smooth cutoff at 330 eV in the searches and then at 540 eV. HSE06, DD-PBE0 and HISS are single points at those structures, at 510 eV. DD-PBE0 has 1/ε∞ = 0.26 of exact exchange, by the film's calculated ε∞, and HISS is a double range-separated hybrid. An even number of electrons was relaxed without spin, and then tested for a lower magnetic state in r²SCAN, but in the hybrids only at saddles with a narrow gap. \"HSE06, relaxed\" is no single point, but has each structure converged again in HSE06. At each charge DFT relaxed starting structures about the site, and for a full shell that stayed there a learned potential proposed more. The lowest form at the site was taken, which needn't be the lowest in the cell. Where hops were searched, it then settled, step by step, into any lower minimum that it reaches with its electrons kept, either over less than 0.2 eV or, if that minimum is no hop away, by a way no higher than its lowest hop. Values are for the settled form unless they say otherwise. H was searched throughout one sphere, of radius 3.5 Å about an O, so its forms lie at different places. At +1 it's a hydroxyl. At −1 it was searched as H⁻ on metal, and separately as a hydroxyl beside two electrons that metals trap within 4.2 Å of the H, and a level takes the lower of those in each method unless it says otherwise. That second search mostly began by drawing two metals together as the O between them made way. It had no learned potential, hops or settling, so how fast its form arises is unknown, and charge 0 wasn't started from it. A formation energy has the Fermi level at the conduction edge, counts O from ½O₂ and H from ½H₂ at rest, and has Kumagai and Oba's correction for a charge's images. A level (q/q′) is the Fermi level at which those charges tie. Levels are counted from the same method's conduction edge in the perfect cell, with its atoms at rest, so a negative one is in the gap and a positive one in the band. That edge is at Γ, from a 2×2×2 mesh. Electrons that spread over more than a quarter of the atoms are the band's, and give no value. Atoms' shares and charges, lengths and harmonic wavenumbers are r²SCAN's. A free energy adds the ideal gas and three modes for each atom that comes or goes, and no other change in the film's vibrations or edges. To see whether the glass itself had relaxed, each full shell's form was undone, with any missing O put back in the best of up to 25 holes. A form one hop away wasn't, and may include such a gain. It's the end of one of the lowest few hops, and others may end lower. In, Ga and Zn count as bonded to O within 2.65, 2.35 and 2.5 Å, and to H within 2.45, 2.2 and 2.25. A bond to O is broken or made if it passes that by 0.15 Å on both sides. Coordinates are in Å from the O, the vacant site, the H or the middle of two H.", "film's_making": "The film is modelled by 7 cubic, periodic and stoichiometric cells of 168 atoms, with no surface and no hydrogen of their own. A learned potential cooled each from a melt, at 10 K/ps from 1,900 to 700 K, at no pressure. 1 more of this film's cells was dropped for beginning to crystallise. r²SCAN relaxed the cells to zero pressure, though a cube keeps a shear stress of about 1 GPa, and aged them: it put a vacancy (neutral, and +2) or a proton at each O, or a hydride beside each metal atom, relaxed, undid that and relaxed again, and kept any form that was over 0.04 eV lower with no O–O or metal–metal bond. A wider search can still find lower ones. A sputtered or ALD film isn't made so, and its structure may differ.", "known_errors": "At 34 sites r²SCAN's search was repeated with twice the effort and another seed. Of their 60 forms, 49 kept their energy within 0.05 eV. Seven came out lower, by up to 0.4 eV (about 30% of r²SCAN's gap), and four higher, by up to 0.75. Forms in five compositions were relaxed again in cells eight times as large, in r²SCAN at the lower cutoff and with no new search. Some bare vacancies then gave their electrons to the band, and fell by 0.4 to 1.5 eV (30% of r²SCAN's gap or more), so the small cell can hold forms that a film wouldn't. They were all three neutral ones whose filled level lay within 0.3 eV of the conduction edge, three of 13 from there to 0.7, and seven of nine at +1 within 0.6, but none of 13 deeper forms. With electrons kept at the defect, 39 levels moved by 0.05 eV (root mean square; 4% of that gap), and 81 formation energies by 0.06, but 20 others, in which more than five atoms move over 0.5 Å, by 0.18 (15%). At the same structures, 16 r²SCAN levels differed in VASP by 0.04 eV, and 40 formation energies by 0.07 (root mean squares; 3 and 5% of the gap). From each method's conduction edge, 29 levels lay on average 0.57 eV higher in r²SCAN than in the RPA with G₀W₀'s edge, and 0.40 higher in HSE06 (19 and 14% of G₀W₀'s gap). DD-PBE0's and HISS's differed from the RPA's by 2 and 5% of it (root mean squares), though their gaps are 17% wider. Those tests were made before the hydroxyl was searched at −1. With about twice the starts its energy stayed within 0.05 eV at 17 of 24 sites, fell at six, by up to 0.3 eV (about 25% of r²SCAN's gap), and rose at one, by 0.4. A site then also starts from the whole cell's other minima, which lowered about one in eight, by a median of 0.3 eV and up to 1.2. Others may be missed by as much. In cells eight times as large, 20 forms with two electrons trapped beside one H were relaxed again too. Five of the nine whose filled level lay over r²SCAN's conduction edge or within 0.3 eV of it gave them to the band, but none of 11 deeper ones. With their electrons kept, their levels moved by 0.05 eV (root mean square; 3% of r²SCAN's gap). With the hydroxyl, 13 r²SCAN levels differed in VASP by 0.02 eV (2% of the gap), and 11 lay on average 0.57 eV over the RPA's, HSE06's 0.36 over, DD-PBE0's 0.04 under and HISS's 0.06 over (19, 12, 1 and 2% of G₀W₀'s gap). The correction for images puts its whole charge at the H, which by a model of two point charges lowers its level by about 0.02 eV.", "lab_check": "We found no measured thermodynamic level or formation energy of this defect in an amorphous film, so those and their trends with composition are unchecked. r²SCAN and HSE06 make H a shallow donor in crystalline ZnO, In₂O₃ and β-Ga₂O₃, as H or muonium is observed to be, while DD-PBE0 and HISS put its (+1/−1) level 0.3 eV under β-Ga₂O₃'s conduction edge. In dense amorphous InGaZnO₄ each method makes the lowest H⁺ stabler than the lowest H⁻ up to the conduction edge, in all eight cells, and in HSE06 no neutral atom was stable at any of 58 sites, as measured carriers and muons imply. A hydroxyl beside two trapped electrons, which was searched after that check, is stabler than the cell's lowest H⁺ at the edge in one of them in DD-PBE0 and HISS, and in none in r²SCAN or HSE06. With no bar set, H⁻'s filled level there (at the 50 or so sites where it stood out from the valence band) was on average 27% shallower in HSE06 than a measured state that grows with H but may be OH's, and 3 to 6% deeper in HISS and DD-PBE0. Five of hydrogen's harmonic wavenumbers in crystalline ZnO and In₂O₃ were 5.3% from measured ones in r²SCAN (root mean square, with the stretches' anharmonicity taken out), which just misses our bar of 5%. HSE06's gap of amorphous InGaZnO₄ is 21% under measured ones, and DD-PBE0's and HISS's are 8 to 9% over.", "cell": {"atoms": "In36 Ga12 Zn24 O96", "side_Å": 12.89, "film's_density_g/cm³": 6.19}, "site": "cell 7, site 76, an O that was chosen at random, apart from its cell's others", "cell's_gap_eV": {"r²SCAN": 1.17, "HSE06": 2.23, "DD-PBE0": 3.02, "HISS": 3.18, "HSE06, relaxed": 2.19}, "calculated_static_permittivity_in_the_correction": 13.9, "charges": [{"charge": "+1", "starting_structures": "55, of which 18 went to another place or bonding", "hydrogen_is": "a hydroxyl", "hydrogen": [{"nearest_O_Å": 0.973, "next_O_Å": 2.11, "between_those_O_Å": 2.91, "nearest_O's_metals": "Zn at 1.92 Å (4 O), Zn at 2.03 Å (5 O), Zn at 2.15 Å (4 O)", "Bader_charge_e": 0.61}], "from_the_chosen_site_Å": 3.73, "film's_change": {"furthest_move": "O by 2.29 Å", "move_over_0.5_Å": "4 O, 1 Ga and 2 Zn", "bonds_broken": "5 In–O and 4 Zn–O", "bonds_made": "1 In–O and 4 Zn–O"}, "atoms_within_3.5_Å_xyz": "H 0.00 0.00 0.00; O -0.31 0.47 -0.79; O -0.08 0.21 2.10; Zn -2.16 0.09 -1.15; Zn 0.01 2.48 -0.10; O 2.45 -0.11 0.53; Zn 0.95 0.82 -2.35; O -1.30 -2.40 0.51; Zn 1.76 0.91 2.02; Ga 2.31 -1.95 0.63; O -1.56 2.56 0.96; Ga -1.16 1.61 2.48; In -0.73 -1.79 2.55; O 1.50 -2.71 -0.84; O 1.17 2.73 -1.58; O 1.34 2.80 1.39; Ga -0.22 -3.36 -0.64; O 1.21 -2.48 2.05", "H's_wavenumbers_cm⁻¹": [3614, 902, 640], "formation_energy_eV": {"r²SCAN": -1.53, "HSE06": -1.35, "DD-PBE0": -1.01, "HISS": -1.02, "HSE06, relaxed": -1.25}, "of_which_the_images'_correction_in_r²SCAN_eV": 0.08}, {"charge": "0", "searched_without": "any start from the hydroxyl beside trapped electrons, which with one electron may be a form too, and the lowest", "starting_structures": "2, of which 1 gave electrons to the conduction band", "hydrogen_is": "H on metal", "hydrogen": [{"nearest_O_Å": 2.576, "its_metals": "Zn at 1.68 Å (3 O), Zn at 1.79 Å (4 O)", "Bader_charge_e": -0.31}], "from_the_chosen_site_Å": 3.44, "film's_change": {"furthest_move": "O by 1.08 Å", "move_over_0.5_Å": "2 O and 1 In", "bonds_broken": "1 In–O and 2 Zn–O", "bonds_made": "2 In–O and 1 Zn–O"}, "formation_energy_eV": {"r²SCAN": 1.61, "HSE06": 2.2, "DD-PBE0": 2.24, "HISS": 2.44}}, {"charge": "−1", "searched_as": "H⁻ on metal", "starting_structures": "45, of which 8 went to another place or bonding and 7 gave electrons to the conduction band", "hydrogen_is": "H on metal", "hydrogen": [{"nearest_O_Å": 2.77, "its_metals": "Zn at 1.64 Å (3 O), Zn at 1.79 Å (4 O)", "Bader_charge_e": -0.42}], "from_the_chosen_site_Å": 3.4, "film's_change": {"furthest_move": "O by 1.16 Å", "move_over_0.5_Å": "4 O and 1 In", "bonds_broken": "2 In–O and 3 Zn–O", "bonds_made": "2 In–O and 1 Zn–O"}, "atoms_within_3.5_Å_xyz": "H 0.00 0.00 0.00; Zn -1.62 -0.14 -0.17; Zn 1.16 0.41 -1.29; O -1.73 -0.77 -2.02; O 1.48 2.28 -0.63; Zn 0.38 2.80 0.85; O -1.14 2.19 1.83; O 1.33 -1.12 -2.56; O 0.32 -0.10 3.12; O 2.88 -0.43 1.50; O -3.05 1.23 -0.14; O 0.30 1.44 -2.98; O -0.90 -2.90 1.56; O -3.11 -1.38 0.31", "H's_wavenumbers_cm⁻¹": [1488, 906, 582], "highest_filled_Kohn–Sham_level_with_over_8%_on_H,_where_near_or_over_the_valence_edge_eV": {"HSE06": -2.02, "DD-PBE0": -2.8, "HISS": -2.87, "HSE06, relaxed": -2.07}, "formation_energy_eV": {"r²SCAN": 0.59, "HSE06": 0.48, "DD-PBE0": 0.13, "HISS": 0.02, "HSE06, relaxed": 0.48}, "of_which_the_images'_correction_in_r²SCAN_eV": 0.08, "to_add_for_a_free_energy_eV": {"for its H, against 0.05 bar of H₂": {"100 °C": 0.3}}}, {"charge": "−1", "searched_as": "a hydroxyl beside two trapped electrons", "starting_structures": "97, of which 56 gave electrons to the conduction band, 19 went to another place or bonding and 4 trapped their charge elsewhere in the film", "hydrogen_is": "a hydroxyl", "hydrogen": [{"nearest_O_Å": 0.968, "next_O_Å": 2.3, "between_those_O_Å": 3.11, "nearest_O's_metals": "Zn at 1.89 Å (4 O), Zn at 1.97 Å (5 O)", "Bader_charge_e": 0.6}], "trapped_electrons": {"of_the_highest_filled_level": "In with 5 O has 22% (and gains 0.60 e), In with 4 O has 15% (and gains 0.44 e)", "closest_of_those_metals": "In–In at 3.02 Å, against 3.47 in the perfect film"}, "from_the_chosen_site_Å": 3.26, "film's_change": {"furthest_move": "O by 2.60 Å", "move_over_0.5_Å": "6 O", "bonds_broken": "6 In–O and 1 Zn–O", "bonds_made": "1 Ga–O and 4 Zn–O"}, "atoms_within_3.5_Å_xyz": "H 0.00 0.00 0.00; O -0.24 0.84 -0.42; O -0.88 -1.59 1.41; Zn -1.87 1.42 0.35; Zn 1.22 1.64 -1.46; O 1.70 -1.94 0.08; Ga -0.08 -2.87 0.29; O 1.25 0.04 -2.73; O -3.13 -0.15 0.23; O 2.73 0.66 1.42; O -0.35 -2.69 -1.60; Ga 2.51 -1.18 1.53; In -0.61 -1.12 -3.00; O 0.15 1.04 3.09; Ga -2.69 -1.30 1.58", "H's_wavenumbers_cm⁻¹": [3706, 901, 542], "trapped_electrons'_Kohn–Sham_level_eV": {"r²SCAN": -0.01, "HSE06": -0.49, "DD-PBE0": -1.19, "HISS": -0.9, "HSE06, relaxed": -0.67}, "formation_energy_eV": {"r²SCAN": 1.15, "HSE06": 0.84, "DD-PBE0": 0.51, "HISS": 0.57, "HSE06, relaxed": 0.8}, "of_which_the_images'_correction_in_r²SCAN_eV": 0.1, "relaxed_at_+1,_in_r²SCAN_at_the_lower_cutoff": {"over_the_form_given_at_+1_eV": 0.15, "film's_furthest_atom_from_its_first_place_Å": 1.62}}], "level_(+1/−1)_from_the_conduction_edge_eV": {"r²SCAN": 1.06, "HSE06": 0.91, "DD-PBE0": 0.57, "HISS": 0.52, "HSE06, relaxed": 0.87}, "that_level_with_each_form_at_−1_eV": {"searched as H⁻ on metal": {"r²SCAN": 1.06, "HSE06": 0.91, "DD-PBE0": 0.57, "HISS": 0.52, "HSE06, relaxed": 0.87}, "searched as a hydroxyl beside two trapped electrons": {"r²SCAN": 1.34, "HSE06": 1.09, "DD-PBE0": 0.76, "HISS": 0.8, "HSE06, relaxed": 1.03}}, "stable_charge_at_the_conduction_edge,_before_any_hop": {"r²SCAN": "+1", "HSE06": "+1", "DD-PBE0": "+1", "HISS": "+1", "HSE06, relaxed": "+1"}, "those_methods_agree_on_it": true, "notes": ["At charge +1, it settled outside the places or the bonding that were searched, and the values are for where it went.", "At charge 0, in relaxed HSE06, the electrons lie in the conduction band, so there is no value.", "At charge 0, the program warns of gap_may_close in relaxed HSE06.", "At charge 0, relaxing in HSE06 led to another structure, with a move of 1.7 Å, so that has no value.", "In the first form at −1, the film doesn't go back once the defect is undone, but in r²SCAN stays 0.30 eV over where it began.", "In the second form at −1, in r²SCAN, the highest filled level lies over the conduction edge or within 0.3 eV of it, so in a larger cell the band may take its electrons.", "In the second form at −1, a start whose charge was trapped further off, and so doesn't count as this defect's, lay 0.2 eV lower in the search.", "In the second form at −1, the film doesn't go back once the defect is undone, but in r²SCAN stays 1.25 eV over where it began."], "note_on_the_runs": "A run of rough relaxations has up to four, with the time of all and the steps of the longest.", "run_times": ["rough r²SCAN relaxations of a search, in our DFT code, 29 runs (168 to 169 atoms): 68 to 704 s each on 8 vCPUs (AMD EPYC, Intel Xeon).", "relaxations with a learned potential, and not DFT, 2 runs (169 atoms): 4 to 6 s each on one shared H100.", "rough r²SCAN relaxations of a search, in our DFT code, 31 runs (168 to 169 atoms): 78 to 4,095 s each on 4 vCPUs (AMD EPYC, Intel Xeon).", "r²SCAN relaxation and single point, in our DFT code, 7 runs (168 to 169 atoms): 201 to 1,118 s each on 8 vCPUs (AMD EPYC, Intel Xeon).", "single points in HSE06, DD-PBE0, HISS, with the search for lower states, in our DFT code, 3 runs (169 atoms): 47 to 216 s each on one H100.", "HSE06 relaxation and single point, in our DFT code, 2 runs (169 atoms): 24 to 29 s each on one H100.", "r²SCAN force constants by finite differences, in our DFT code, 3 runs (169 atoms): 214 to 755 s each on 8 vCPUs (AMD EPYC, Intel Xeon).", "HSE06 relaxation and single point, in our DFT code, 3 runs (168 to 169 atoms): 21 to 75 s each on one H200.", "single points in HSE06, DD-PBE0, HISS, with the search for lower states, in our DFT code, 2 runs (168 to 169 atoms): 39 to 41 s each on one H200.", "the molecule H₂ in each method, in our DFT code (2 atoms): 46 s on one H200.", "r²SCAN relaxation and single point, in our DFT code (168 atoms): 12 s on one H200.", "single points in r²SCAN, HSE06, DD-PBE0, HISS, with the search for lower states, in our DFT code (168 atoms): 132 s on one H200.", "single points in HSE06, with the search for lower states, in our DFT code (168 atoms): 43 s on one H200."]}